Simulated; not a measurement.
{"formula": "ScAuGe", "space_group": "F-43m", "property": "Mössbauer parameters", "of": {"nucleus": "197Au"}, "method": {"name": "r²SCAN", "program": "dft", "known_error": "In our tests on ten salts, and no alloy, its splittings missed the measured ones by 0.4 mm/s on average, and by as much where they were small."}, "notes": ["The parameters are for atoms at rest. They are calculated with harder PAW data than usual. Velocities are for the γ ray of 77.3 keV.", "The line was fitted to shifts from −1.47 to +2.45 mm/s, so one outside that range may be further off.", "The values leave out spin–orbit coupling.", "The remaining notes are on the crystal's structure and ground state.", "In an intermetallic compound, boride, carbide or silicide of a transition metal, the gap in r²SCAN can be too wide as well as too narrow.", "With spin–orbit coupling a gap in r²SCAN is usually too narrow, so it needn't be nearer the real one than the gap without."], "caution": "The crystal's structure or ground state is in some doubt; see the notes after the results.", "values": {"sites": {"Au": {"isomer_shift_mm_per_s": null, "quadrupole_splitting_mm_per_s": 0}}}, "structure": {"cell": {"a": 6.234}, "sites": [["Sc", "4a", 0, 0, 0], ["Au", "4c", 0.25, 0.25, 0.25], ["Ge", "4b", 0.5, 0.5, 0.5]], "relaxed_in": "r²SCAN", "starting_structure": "a calculated one from the Materials Project"}, "ground_state": {"method": "r²SCAN", "program": "dft", "energy_above_hull_meV_per_atom": 11, "magnetic_order": "none"}, "notes_on_the_results": {"notes": ["At Au the isomer shift comes out as +5.06 mm/s.", "By Löwdin's projections, Au's d orbitals hold 9.48 electrons. These counts move charge from anions to cations, so they compare only between sites with like neighbours, and to about 0.03 electron.", "The isomer shift is against a source in Pt, from the density at the nucleus by a straight line that is fitted to the measured shifts of 12 sites. It misses those by nearly a fifth of their range, so the shift isn't given as a value.", "The remaining notes are on the crystal's structure and ground state.", "The crystal lies 11 meV per atom above another structure of this formula, a measured one (COD 1510169) in space group P6_3mc."]}, "run_times": {"this_property": ["r²SCAN single point with electric field gradients (3 atoms, 9×9×9 k-mesh, 800 eV cutoff): 8 s on 4 vCPUs (AMD EPYC).", "r²SCAN single point (3 atoms, 9×9×9 k-mesh): 5 s on 4 vCPUs (AMD EPYC).", "Together these used 52 vCPU-seconds."]}}